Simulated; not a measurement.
{"formula": "Mg3Al2Si3O12", "space_group": "Ia-3d", "property": "the elastic constants, and the bulk, shear and Young's moduli", "method": {"name": "small strains, starting from the crystal as relaxed in AM05", "program": "VASP 6.6.1", "run_in": "AM05", "as_run": ["VASP strained the relaxed crystal, in AM05."], "in_general": "The cell is strained slightly along each independent direction, its atoms are relaxed, and the elastic constants are read from the stresses, in the ground state's own method and magnetic order. The moduli are Hill's means for a dense polycrystal at 0 K. They say how a perfect crystal gives at first, and nothing of when it yields or breaks. Our DFT code, VASP or ABINIT gives the forces and stresses, and our own scripts fit the constants to them. Outside our DFT code they also relax the atoms, and they correct VASP's stress for its cutoff."}, "notes": ["VASP strained the relaxed crystal, in AM05."], "values": {"bulk_modulus_in_GPa": 161, "shear_modulus_in_GPa": 86, "Young's_modulus_in_GPa": 219}, "structure": {"cell": {"a": 11.492}, "sites": [["Mg", "24c", 0.125, 0, 0.25], ["Al", "16a", 0, 0, 0], ["Si", "24d", 0.375, 0, 0.25], ["O", "96h", 0.0326, 0.5507, 0.3468]], "relaxed_in": "AM05", "starting_structure": "a measured one from the Crystallography Open Database"}, "notes_on_the_results": {"notes": ["Elastic constants in GPa (atoms relaxed under strains of about 1%): C₁₁ = 278, C₁₂ = 103, C₄₄ = 85.1.", "A polycrystal, by Hill's mean: bulk modulus 161 GPa, shear modulus 86.1 GPa, Young's modulus 219 GPa, Poisson's ratio 0.27."]}, "run_times": {"this_calculation": ["The learned potential PET-OMat, finite-difference Hessian to precondition DFT's relaxation, 3 runs (80 atoms): 13 to 35 s each on 4 vCPUs (AMD EPYC), summing to 82 s.", "VASP, AM05 relaxation in a fixed cell for the elastic constants, 3 runs (80 atoms, 3×3×3 k-mesh): from 8.1 min (2 steps) to 20 min (4 steps) on 32 vCPUs, summing to 40 min.", "Together these used 21 vCPU-hours."]}}